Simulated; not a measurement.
{"material": "I4/mmm ZrAl₃(001) on P-6m2 NbN(10-10)", "family": "joints between two conductors", "design": {"substrate": "NbN P-6m2", "film": "ZrAl3", "fit": 1}, "method": "One abrupt interface between two stoichiometric slabs in vacuum, at 0 K, with the film strained to the substrate. Indices are on the axes of each space group's standard setting. Each crystal was relaxed beforehand in r²SCAN+rVV10 in VASP. The learned potential PET-MAD ranked its faces and endings, and with D3 chose the arrangement, and but for magnetic metals and some other magnets set the film's thinning and inner displacements and each slab's far face, which DFT holds as they are. r²SCAN+rVV10 in our DFT code (PAW, 480 eV, dipole correction) relaxed up to 6 Å on each side of the interface, and the same atoms of each slab alone, for up to three pairs of endings. The values are those of the pair with the highest work of separation less the cost of its two cuts, which is the potential's less what the bare slabs gain in DFT.", "check_against_measurements": {"summary": "The works were compared with published values for 30 pairs. The 6 pairs of solid elements, whose values rest on estimated surface energies, were 0.27 J/m² off (root mean square), but the 24 of a metal on a carbide, nitride or boride, mostly measured as liquid drops and then raised by 28% (the median by which the solid metals' calculated surface energies exceed their liquids' measured surface tensions), were 1.3 J/m² too high on average, and their differences hardly beat predicting none (1.15 against 1.26 J/m²). The work functions of 41 faces, nearly all of elements, were 0.31 eV off, and 0.11 eV too low on average. Works between other compounds, and the distance, are unchecked. About a fifth of the library was added after this comparison: most of its magnets, ordered alloys and semimetals, every crystal of over 24 atoms, and those with Pr, Nd or a noble gas.", "properties": {"work of separation": {"bar": "missed, with an error in a change of 1.18 J/m², against a bar of 0.45 and 1.44 for predicting no change", "least_change_taken_as_resolved": "1.45 J/m²"}, "contact potential": {"bar": "missed, with an error in a change of 0.41 eV, against a bar of 0.30 and 0.82 for predicting no change", "least_change_taken_as_resolved": "0.45 eV"}}}, "warnings": ["Nothing tests how far the two crystals would react in time, or whether this interface could be grown. Other faces, endings or oxygen contents can give very different values."], "substrate": {"formula": "NbN", "space_group": "P-6m2", "lattice_lengths_A": [2.948, 2.948, 2.873], "face": "(10-10)", "cells_in_the_ending": 1, "outer_planes_before_relaxing": "N, Nb at 0.9 Å, N at 2.6 Å", "on_the_relaxed_bare_face": "each element's outermost atom lies at a depth of 0.0 Å for N and 0.6 Å for Nb", "bare_work_function_eV": 5.53}, "film": {"formula": "ZrAl3", "space_group": "I4/mmm", "lattice_lengths_A": [3.994, 3.994, 17.179], "face": "(001)", "cells_in_the_ending": 1, "outer_planes_before_relaxing": "Al₂, ZrAl at 2.2 Å", "on_the_relaxed_bare_face": "each element's outermost atom lies at a depth of 0.0 Å for Al and 2.1 Å for Zr", "note": "The lattice lengths are the unstrained crystal's, and the bare levels the strained film's.", "bare_work_function_eV": 4.36}, "fit": "1 cell of ZrAl₃(001) on 2 of NbN(10-10), with [100] along [1-213], in 16.9 Å² and 36 atoms; the film is strained by +4.4% and +1.7% in the plane and −1.7% along its normal", "values": {"work_of_separation_J_per_m2": 3.45, "shortest_distance_across_A": 1.88, "contact_potential_eV": -1.18}, "standard_errors": {}, "definitions": {"work_of_separation_J_per_m2": "The energy to part the interface into two relaxed slabs, with the film still strained.", "shortest_distance_across_A": "The shortest distance between an atom of the substrate and one of the film.", "contact_potential_eV": "The film's work function less the substrate's, on the bare faces that join."}, "search": ["the learned potential PET-MAD, with D3's dispersion, relaxed 32 placings of 2 pairs of endings, and has a work of separation of 3.62 J/m² for this one", "NbN ends, before relaxing and in one cell of its face, in N, Nb at 0.9 Å, N at 2.6 Å", "ZrAl₃ ends, before relaxing and in one cell of its face, in Al₂, ZrAl at 2.2 Å"], "other_endings": ["in the same DFT with ZrAl₃ ending in ZrAl, Al₂ at 2.2 Å, which ranks 0.36 J/m² behind: contact potential −1.32 eV and work of separation 3.07 J/m², with a bare work function of 4.21 eV for ZrAl₃ and Al–N nearest across (its joined cell's furthest atom, of N, moved 0.05 Å)"], "bonding": "shortest distance across 1.88 Å (Al–N, the film's atom first); contacts within 1.17 times their covalent radii and 0.7 Å of both atoms' shortest: Al–N 11.8 per nm² at 1.88 Å", "structure": {"cell_A": [[2.873, 2.948, 0.0], [-2.873, 2.948, 0.0], [0.0, 0.0, 40.32]], "symbols": "Nb N Nb N Nb N Nb N Nb N Nb N Nb N Nb N Nb N Nb N Al Zr Al Al Zr Al Al Al Al Zr Al Al Zr Al Al Al", "substrate_atoms": 20, "positions_from_the_learned_potential_A": [[-0.0, 2.95, 6.51], [-1.44, 4.42, 7.36], [-0.0, 1.47, 9.04], [-1.44, 2.95, 9.9], [0.0, 2.95, 11.61], [1.44, 1.47, 12.46], [0.0, 1.47, 14.17], [-1.43, 2.95, 15.01], [0.0, 5.9, 16.73], [1.44, 1.47, 17.47], [-0.0, 5.89, 6.51], [1.43, 4.42, 7.36], [-0.0, 4.42, 9.04], [1.43, 2.95, 9.9], [-0.0, 5.9, 11.61], [-1.44, 1.47, 12.46], [0.0, 4.42, 14.17], [1.43, 2.95, 15.01], [-0.0, 2.95, 16.71], [-1.44, 1.47, 17.46], [0.01, 2.96, 33.81], [-2.87, 2.95, 33.62], [-1.42, 1.48, 31.69], [-1.43, 4.43, 31.69], [-2.86, 2.95, 29.71], [0.01, 2.95, 29.52], [-1.42, 1.48, 27.48], [-1.42, 4.43, 27.48], [-2.86, 2.95, 25.39], [0.01, 2.95, 25.25], [-1.43, 4.43, 23.29], [-1.43, 1.48, 23.29], [0.01, 2.95, 21.32], [0.0, 0.01, 21.19], [-1.43, 4.43, 19.35], [-1.44, 1.48, 19.35]], "relaxed_positions_A": [[-0.0, 2.95, 6.51], [-1.44, 4.42, 7.36], [-0.0, 1.47, 9.04], [-1.44, 2.95, 9.9], [0.0, 2.95, 11.61], [1.44, 1.47, 12.46], [0.0, 1.47, 14.16], [-1.43, 2.95, 15.01], [0.0, 5.9, 16.71], [1.44, 1.47, 17.41], [-0.0, 5.89, 6.51], [1.43, 4.42, 7.36], [-0.0, 4.42, 9.04], [1.43, 2.95, 9.9], [0.0, 5.9, 11.61], [-1.44, 1.47, 12.46], [0.0, 4.42, 14.16], [1.43, 2.95, 15.01], [0.0, 2.95, 16.69], [-1.44, 1.47, 17.41], [-0.0, 2.95, 33.87], [-2.87, 2.95, 33.68], [-1.43, 1.48, 31.75], [-1.44, 4.43, 31.75], [-2.87, 2.95, 29.77], [0.0, 2.95, 29.58], [-1.43, 1.48, 27.54], [-1.43, 4.43, 27.54], [-2.87, 2.95, 25.45], [0.0, 2.95, 25.31], [-1.43, 4.42, 23.34], [-1.44, 1.48, 23.34], [0.0, 2.95, 21.32], [0.0, 0.0, 21.19], [-1.44, 4.42, 19.29], [-1.44, 1.47, 19.29]], "largest_force_eV_per_A": 0.017}, "run_times": ["structure search with the learned potential PET-MAD and D3 (36 atoms): 77 s on 16 vCPUs (Intel Xeon).", "r²SCAN+rVV10 relaxation of a slab in our DFT code, 5 runs (16 to 36 atoms): 15 to 89 s each on 16 vCPUs (AMD EPYC, Intel Xeon).", "r²SCAN+rVV10 single point of a slab in our DFT code, 5 runs (16 to 36 atoms): 6 to 64 s each on 16 vCPUs (AMD EPYC, Intel Xeon)."]}